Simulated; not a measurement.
{"formula": "Y2GeO5", "space_group": "Pnma", "property": "lattice thermal conductivity", "of": {"temperature_K": 600}, "method": {"name": "the phonons' Boltzmann equation with three-phonon, four-phonon and isotope scattering, and wave-like tunnelling between branches, on forces from r²SCAN", "program": "The DFT code, phono3py 4.13 and FourPhonon 1.3, with our own scripts for the force constants", "known_error": "In our test of r²SCAN near 300 K on 7 crystals with such strongly damped phonons, it was typically a factor of 1.4 from the measured value, and mostly too low."}, "notes": ["The crystal is taken as perfectly ordered, and any mixing of its elements on one kind of site, as in a solid solution, would usually lower the conductivity, and greatly if their masses differ widely.", "The conductivity is a mean over directions, for the perfect lattice as it is at 0 K, whether or not that survives to this temperature.", "The force constants were fitted to the forces in 46 randomly displaced supercells, with Born charges found by perturbation theory with r²SCAN.", "The strongest bonds set the cubic forces' share, which says little of a loosely held atom.", "The carriers' medians are weighted by the heat that each mode carries, and that of the free path needn't be the product of the other two. These medians follow whichever modes still carry the heat, so more scattering can raise them.", "Branches are counted from the lowest at each wavevector.", "The phonons' mesh has 165 wavevectors, and a listed mode's share of the heat is that of all its equivalent wavevectors together. The modes nearest Γ also stand for the longer waves that the mesh misses, so their shares, and those of the lowest frequencies, depend on the mesh.", "Tunnelling between branches is in the conductivity, and is left out of the shares of the heat and of the medians.", "An element's sites are numbered in the order in which the structure lists them.", "Wavevectors q are in the reciprocal axes of the conventional cell.", "The remaining notes are on the crystal's structure and ground state.", "The gap in r²SCAN is typically 20 to 30% too narrow, by our tests."], "caution": "Some of these results are doubtful; see the notes after them.", "values": {"conductivity_W_per_m_K": 4.5, "conductivity_by_axis_W_per_m_K": {"a": 3.7, "b": 6.1, "c": 3.6}, "isotopically_pure_conductivity_W_per_m_K": 4.5, "conductivity_in_100_nm_grains_W_per_m_K": 3.2, "conductivity_by_axis_within_one_100_nm_grain_W_per_m_K": {"a": 2.6, "b": 4.5, "c": 2.5}, "frequency_below_which_heat_is_carried_in_100_nm_grains_cm-1": {"50%": 77, "90%": 219}, "percent_of_heat_by_the_lowest_three_branches_in_100_nm_grains": 57, "lattice_thermal_diffusivity_mm2_per_s": 1.5, "isochoric_heat_capacity_MJ_per_m3_K": 2.94, "heat_carriers": {"median_free_path_nm": 32, "median_speed_km_per_s": 3.6, "median_lifetime_ps": 8.6, "percent_of_heat_capacity_that_carries_half_the_heat": 0.39}, "frequency_below_which_heat_is_carried_cm-1": {"50%": 59, "90%": 178}, "percent_of_heat_by_frequency_cm-1": {"0 to 50": 36, "50 to 100": 39, "100 to 150": 11, "150 to 200": 5, "200 to 250": 2, "250 to 300": 1, "over 300": 5}, "percent_of_heat_by_branch": {"1": 20, "2": 34, "3": 15, "4": 5, "5": 4, "6": 1, "7 to 96": 21}, "modes_that_carry_the_most_heat": [{"branch": 2, "at": "q = (0, 1/11, 0)", "equivalent_wavevectors": 2, "frequency_cm-1": 37, "speed_km_per_s": 4.3, "lifetime_ps": 59, "percent_of_heat": 6.5}, {"branch": 2, "at": "q = (0, 0, 1/3)", "equivalent_wavevectors": 2, "frequency_cm-1": 43, "speed_km_per_s": 4.0, "lifetime_ps": 44, "percent_of_heat": 5.6}, {"branch": 3, "at": "q = (1/5, 0, 0)", "equivalent_wavevectors": 2, "frequency_cm-1": 43, "speed_km_per_s": 6.4, "lifetime_ps": 30, "percent_of_heat": 5.1}, {"branch": 2, "at": "q = (1/5, 0, 1/3)", "equivalent_wavevectors": 4, "frequency_cm-1": 51, "speed_km_per_s": 3.9, "lifetime_ps": 22, "percent_of_heat": 4.0}, {"branch": 2, "at": "q = (1/5, 1/11, 0)", "equivalent_wavevectors": 4, "frequency_cm-1": 43, "speed_km_per_s": 4.0, "lifetime_ps": 25, "percent_of_heat": 3.9}, {"branch": 3, "at": "q = (0, 1/11, 0)", "equivalent_wavevectors": 2, "frequency_cm-1": 58, "speed_km_per_s": 6.8, "lifetime_ps": 9.5, "percent_of_heat": 2.6}, {"branch": 1, "at": "q = (1/5, 1/11, 0)", "equivalent_wavevectors": 4, "frequency_cm-1": 40, "speed_km_per_s": 3.6, "lifetime_ps": 19, "percent_of_heat": 2.4}, {"branch": 3, "at": "q = (1/5, 1/11, 0)", "equivalent_wavevectors": 4, "frequency_cm-1": 73, "speed_km_per_s": 6.5, "lifetime_ps": 6.0, "percent_of_heat": 2.4}], "heat_capacity_weighted_anharmonic_linewidth_percent_of_frequency": 4.6, "cubic_forces_at_classical_thermal_displacements_percent_of_harmonic": 20, "four_phonon_percent_of_heat_carrying_phonons_scattering": 6, "tunnelling_percent_of_conductivity": 17}, "structure": {"cell": {"a": 10.272, "b": 3.696, "c": 11.009}, "sites": [["Y", "4c", 0.107, 0.25, 0.2189], ["Y", "4c", 0.1365, 0.25, 0.5552], ["Ge", "4c", 0.1781, 0.25, 0.877], ["O", "4c", 0.0123, 0.25, 0.8437], ["O", "4c", 0.224, 0.25, 0.0352], ["O", "4c", 0.2609, 0.25, 0.7305], ["O", "4c", 0.2689, 0.25, 0.3794], ["O", "4c", 0.4918, 0.25, 0.1049]], "relaxed_in": "r²SCAN", "starting_structure": "a calculated one from the Alexandria database"}, "ground_state": {"method": "r²SCAN", "program": "dft", "energy_above_hull_meV_per_atom": 0, "magnetic_order": "none"}, "notes_on_the_results": {"notes": ["The conductivity would be 5% higher without four-phonon scattering, and unchanged in the relaxation-time approximation.", "Our own correction for the longest sound waves, which phono3py's mesh samples poorly, gives 16% of the conductivity.", "The grains' walls are taken to scatter every phonon. The conductivity in grains includes 0.76 W/(m K) of tunnelling, which was calculated again with the walls' scattering added to the modes' widths. The values by axis within one grain include tunnelling.", "Tunnelling isn't calculated again for the mean values without four-phonon scattering and with one isotope of each element, but is held at 0.75 W/(m K).", "By the fitted force constants, the lowest optical mode at Γ is 83 cm⁻¹, with 39% of its kinetic energy on Ge, 38% on Y (38% on Y1) and 22% on O; and the lowest mode of the waves that double the cell, at q = (0, 0, 1/2), is 54 cm⁻¹, moving the atoms mostly along a, with 52% of its kinetic energy on Y (29% on Y1 and 24% on Y2), 24% on Ge and 24% on O. A mode can be low because its atoms are heavy, so these shares needn't show which atom is held most loosely.", "At 600 K its phonons are strongly damped. Heat then also shifts their frequencies, which is left out, and can change the value by a third or more.", "A separate calculation of its harmonic spectrum, by frozen waves, found no imaginary mode at its own wavevectors."]}, "run_times": {"this_property": ["Drawing of randomly displaced supercells: 2 s on 4 vCPUs (AMD EPYC).", "r²SCAN single point, 50 runs: from 9 s (160 atoms, 1 k-point) to 50 s (160 atoms, 2×2×2 k-mesh) on 16 vCPUs (AMD EPYC), summing to 18 min.", "r²SCAN DFPT permittivity and Born charges with their ground state (32 atoms, 24 k-points, further k-points of its own for the field's response): 27 s on 16 vCPUs (AMD EPYC).", "phono3py and FourPhonon, phonon Boltzmann transport with three-phonon scattering and randomly sampled four-phonon processes, after a fit of force constants to given forces (32 atoms, 165 three-phonon q-points): 7.7 min on 16 vCPUs (Intel Xeon).", "Together these used 7.1 vCPU-hours."]}}